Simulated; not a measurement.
{"material": "amorphous SiO₂/largely crystalline HfO₂ with an oxide layer of 75% B and 25% Sn", "family": "dipole layers between amorphous silica and largely crystalline hafnia", "design": {"dopant": "Sn", "codopant": "B", "share": 75}, "added_cations_1e14_per_cm2": {"B": 5.44, "Sn": 1.81}, "method": "Learned potentials made this structure. NEP89 quenched the two films, and PET-MAD relaxed them, and then, with every mass set to 25 u, melted the middle of the stack at 5000 K, held it at 3200 K for 4.5 ps, cooled it to 1400 K in 9 ps and then to 100 K, and relaxed it. r²SCAN at 500 eV (PAW, Γ point, dipole correction) then relaxed it for up to 12 steps, towards 0.12 eV/Å. Atoms tagged 0 stayed where the potentials put them, and those tagged 2 moved as one body. The undoped stacks' and crystalline oxides' values were calculated beforehand in the DFT code, with the same PAW files. A threshold shift is the vacuum step of a blank, which is the same stack with a layer of HfO₂, less this stack's.", "check_against_measurements": "This method missed its check: for six elements, differences between mean shifts were 0.32 V off, where 0.25 was allowed and predicting no change gives 0.44. That supports a large change's direction, and not its size. The other quantities are unchecked. No measured shift was compared for B. No measured shift was compared for Sn.", "limits": "There is no silicon channel, gate metal or fixed charge, and the layer was put at the interface by hand. The potentials have no explicit long-range electrostatics. PET-MAD's energies favour large dipoles more than r²SCAN's do, so it probably exaggerates differences between layers. The slab's free faces can set its gap. The melt's height is fixed by an assumed volume for each oxide, which the added thickness mostly repeats.", "note": "This is one small glass. Its step scatters from glass to glass by 0.6 to 1.2 V, depending on the layer, so only the mean of many is a prediction. A state's shares are as the DFT code divides it among the atoms, and another division would give other shares.", "zero_of_the_shifts": "The blank only adds HfO₂ to HfO₂, which should shift nothing, yet its vacuum step lies 0.26 ± 0.05 V from that of the stack with no layer, for an unknown cause. So the zero of these shifts is unsure by about that much, and those from the blank were mostly more negative than the measured ones. This layer's mean shift is negative from the blank and positive from the stack with no layer, so the calculation doesn't show which way it moves a threshold.", "threshold_shift_of_all_cells_V": {"mean": -0.013, "standard_error": 0.08, "cells": 111, "mean_from_the_stack_with_no_layer": 0.24}, "r2SCAN": {"vacuum_step_hafnia_less_silica_eV": -1.072, "slab_gap_eV": 3.945, "highest_filled_state_shares": {"O": 0.95, "Si": 0.0, "Hf": 0.05, "B": 0.0, "Sn": 0.0}, "lowest_empty_state_shares": {"O": 0.56, "Si": 0.02, "Hf": 0.09, "B": 0.01, "Sn": 0.32}, "threshold_shift_V": -0.477, "largest_force_left_eV_per_angstrom": 0.082, "dopants": {"B": {"effective_coordination_number": 3.12, "oxygen_bond_angstrom": 1.382, "share_of_its_oxygens_on_Si": 0.35, "share_of_its_oxygens_on_Hf": 0.53}, "Sn": {"effective_coordination_number": 4.4, "oxygen_bond_angstrom": 1.969, "share_of_its_oxygens_on_Si": 0.33, "share_of_its_oxygens_on_Hf": 0.67}}, "Si_O_Si_bridges": 43, "oxygens_on_one_Si": 10, "O_O_bonds": 0}, "structure_from_the_learned_potentials": {"cell_angstrom": [10.5, 10.5, 29.0], "elements": "O O Si O O O O O O O Si O O O Si Si O O Si Si O O Si Si O O Si O Si Si O Si Si Si Si Si O Si Si O Si O Si O O O O O Si O O O O O O Si O O O O O O O Si O O Si O O O O O Hf O O Hf O O O O O Hf Hf Hf O Hf O O O O Hf O O O Hf O O Hf Hf O O O O O O O Hf O O O Hf Hf Hf O O O O O O O O Hf O O O Hf Hf Hf O Hf O Hf O O Hf O O O O Hf Hf Hf O O O O B O O B O B O O Sn O O B O Sn O O B B O", "tags": "010111010010110100001001011111000111000000000101000011110111110111111000211212212211112222212211112211211212211121122121221121121222211211221221111111111111111111111", "positions_angstrom": [[8.918, 8.432, 8.524], [9.977, 8.321, 17.704], [9.775, 1.052, 7.291], [7.84, 10.075, 10.352], [10.028, 8.403, 10.794], [5.517, 0.617, 11.173], [4.837, 8.443, 8.122], [7.786, 0.881, 13.557], [6.283, 1.078, 8.738], [0.777, 1.049, 6.703], [9.139, 7.776, 13.995], [5.702, 6.305, 5.694], [0.598, 0.385, 11.305], [5.07, 6.794, 10.169], [7.134, 6.383, 6.566], [1.524, 10.488, 12.588], [3.78, 4.45, 5.439], [2.109, 9.531, 5.578], [1.842, 8.138, 6.42], [5.511, 2.351, 8.093], [10.206, 7.062, 13.021], [2.535, 3.349, 7.393], [4.111, 5.93, 6.09], [7.925, 3.862, 10.536], [6.579, 3.515, 7.87], [1.521, 8.855, 12.52], [0.455, 1.431, 10.097], [1.506, 6.577, 11.135], [0.58, 7.725, 11.823], [8.584, 8.619, 10.094], [4.159, 5.885, 7.714], [8.142, 3.76, 7.592], [2.794, 3.078, 8.962], [8.554, 2.065, 14.359], [2.11, 5.078, 11.38], [10.149, 3.524, 12.187], [8.94, 2.442, 6.991], [2.239, 0.499, 6.277], [9.228, 8.556, 6.934], [8.087, 7.658, 6.164], [5.133, 6.892, 8.557], [8.111, 5.044, 6.567], [3.501, 2.99, 6.128], [4.367, 2.756, 9.161], [4.866, 2.257, 6.618], [10.317, 2.708, 10.81], [2.849, 6.98, 5.771], [6.665, 4.87, 10.637], [3.508, 9.333, 8.452], [3.264, 0.193, 7.558], [6.653, 6.576, 8.108], [2.259, 8.384, 7.989], [7.591, 7.464, 10.692], [1.031, 4.33, 12.364], [9.81, 2.654, 13.504], [4.187, 10.227, 11.434], [0.204, 7.961, 6.476], [2.365, 4.328, 9.95], [7.485, 2.294, 10.705], [6.088, 6.453, 12.644], [4.286, 3.631, 15.073], [3.017, 0.545, 12.205], [8.663, 4.085, 9.103], [6.834, 0.864, 10.262], [3.575, 9.669, 10.03], [8.832, 4.39, 11.79], [6.404, 6.415, 11.034], [1.883, 1.824, 9.444], [1.052, 0.536, 14.02], [9.102, 10.183, 6.682], [2.8, 1.732, 5.346], [9.939, 0.973, 8.911], [10.375, 7.926, 23.228], [9.75, 8.168, 15.405], [8.494, 4.994, 20.089], [6.875, 2.678, 23.23], [4.19, 2.331, 18.679], [1.628, 3.971, 23.602], [3.375, 1.202, 21.84], [1.573, 7.914, 19.277], [10.373, 9.177, 21.644], [3.375, 2.676, 23.228], [5.196, 0.758, 18.143], [6.883, 8.696, 19.502], [6.812, 7.219, 18.162], [6.063, 3.541, 15.927], [8.625, 1.532, 23.654], [3.375, 6.453, 21.842], [6.876, 6.452, 21.842], [8.624, 9.221, 23.602], [8.625, 5.34, 22.129], [10.215, 0.421, 17.896], [10.376, 6.455, 21.838], [1.624, 1.53, 23.652], [10.244, 4.235, 19.406], [5.975, 5.577, 14.782], [1.614, 2.208, 16.612], [1.747, 6.214, 18.102], [3.375, 7.926, 23.229], [5.125, 1.53, 23.654], [1.742, 10.347, 20.016], [3.704, 9.925, 17.664], [10.374, 1.204, 21.841], [8.889, 7.899, 19.654], [7.929, 6.732, 14.201], [5.126, 6.78, 23.654], [5.153, 6.24, 18.418], [6.874, 9.176, 21.645], [10.374, 3.927, 21.648], [3.392, 4.977, 18.068], [3.341, 8.978, 19.476], [8.278, 1.088, 18.052], [6.876, 7.925, 23.229], [3.577, 7.406, 17.705], [8.872, 2.992, 18.568], [5.121, 3.971, 23.602], [8.622, 3.972, 23.604], [9.133, 1.406, 15.776], [6.875, 1.203, 21.842], [5.086, 10.259, 19.953], [8.627, 6.78, 23.654], [5.125, 0.09, 22.129], [5.17, 4.878, 19.997], [0.794, 4.296, 17.496], [3.375, 3.926, 21.644], [3.213, 3.691, 19.578], [6.989, 3.768, 19.485], [1.624, 0.091, 22.127], [6.746, 1.849, 19.273], [5.125, 5.341, 22.13], [5.124, 9.22, 23.602], [8.624, 0.092, 22.129], [6.875, 3.925, 21.646], [1.604, 5.146, 20.002], [10.497, 9.536, 19.436], [1.623, 9.221, 23.6], [1.187, 9.371, 16.244], [8.698, 0.009, 19.914], [3.375, 9.175, 21.645], [10.375, 2.676, 23.23], [3.044, 8.438, 16.023], [1.624, 5.341, 22.13], [1.624, 6.78, 23.654], [6.93, 10.004, 17.985], [6.304, 4.536, 17.686], [1.216, 7.141, 16.42], [7.596, 10.028, 13.625], [7.571, 3.281, 14.695], [4.662, 9.08, 12.484], [1.303, 3.021, 17.638], [4.992, 7.708, 19.844], [0.228, 8.183, 16.396], [10.084, 6.108, 18.48], [6.38, 1.749, 16.73], [0.532, 0.73, 15.95], [3.501, 5.085, 12.212], [3.343, 6.873, 14.86], [5.066, 9.371, 13.776], [8.636, 9.185, 13.344], [4.071, 5.296, 14.056], [1.426, 2.718, 19.013], [6.407, 9.51, 14.023], [9.516, 7.325, 18.586], [6.724, 6.267, 13.865], [4.204, 9.474, 14.813]]}, "structure_after_r2SCAN": {"cell_angstrom": [10.5, 10.5, 29.0], "elements": "O O Si O O O O O O O Si O O O Si Si O O Si Si O O Si Si O O Si O Si Si O Si Si Si Si Si O Si Si O Si O Si O O O O O Si O O O O O O Si O O O O O O O Si O O Si O O O O O Hf O O Hf O O O O O Hf Hf Hf O Hf O O O O Hf O O O Hf O O Hf Hf O O O O O O O Hf O O O Hf Hf Hf O O O O O O O O Hf O O O Hf Hf Hf O Hf O Hf O O Hf O O O O Hf Hf Hf O O O O B O O B O B O O Sn O O B O Sn O O B B O", "tags": "010111010010110100001001011111000111000000000101000011110111110111111000211212212211112222212211112211211212211121122121221121121222211211221221111111111111111111111", "positions_angstrom": [[8.918, 8.432, 8.524], [9.948, 8.02, 17.446], [9.775, 1.052, 7.291], [7.823, 10.058, 10.338], [10.029, 8.382, 10.749], [5.513, 0.644, 11.166], [4.837, 8.443, 8.122], [8.023, 0.697, 13.268], [6.283, 1.078, 8.738], [0.777, 1.049, 6.703], [9.104, 7.598, 13.839], [5.702, 6.305, 5.694], [0.653, 0.292, 11.207], [5.068, 6.773, 10.165], [7.134, 6.383, 6.566], [1.537, 10.368, 12.498], [3.78, 4.45, 5.439], [2.109, 9.531, 5.578], [1.842, 8.138, 6.42], [5.511, 2.351, 8.093], [10.19, 6.906, 12.873], [2.535, 3.349, 7.393], [4.111, 5.93, 6.09], [7.939, 3.847, 10.537], [6.579, 3.515, 7.87], [1.543, 8.738, 12.444], [0.49, 1.401, 10.068], [1.512, 6.54, 11.012], [0.575, 7.647, 11.732], [8.572, 8.607, 10.085], [4.159, 5.885, 7.714], [8.142, 3.76, 7.592], [2.794, 3.078, 8.962], [8.617, 1.896, 14.181], [2.118, 5.064, 11.307], [10.2, 3.505, 12.166], [8.94, 2.442, 6.991], [2.239, 0.499, 6.277], [9.228, 8.556, 6.934], [8.087, 7.658, 6.164], [5.133, 6.892, 8.557], [8.111, 5.044, 6.567], [3.501, 2.99, 6.128], [4.367, 2.756, 9.161], [4.866, 2.257, 6.618], [10.373, 2.67, 10.806], [2.849, 6.98, 5.771], [6.676, 4.846, 10.644], [3.508, 9.333, 8.452], [3.264, 0.193, 7.558], [6.653, 6.576, 8.108], [2.259, 8.384, 7.989], [7.592, 7.433, 10.651], [1.072, 4.331, 12.334], [9.894, 2.611, 13.471], [4.224, 10.196, 11.41], [0.204, 7.961, 6.476], [2.325, 4.329, 9.88], [7.508, 2.28, 10.703], [6.129, 6.435, 12.628], [4.265, 3.36, 14.83], [3.042, 0.446, 12.227], [8.663, 4.085, 9.103], [6.839, 0.861, 10.259], [3.576, 9.666, 10.02], [8.872, 4.354, 11.778], [6.408, 6.396, 11.018], [1.916, 1.8, 9.428], [0.959, 0.374, 13.892], [9.102, 10.183, 6.682], [2.8, 1.732, 5.346], [9.939, 0.973, 8.911], [10.367, 7.578, 22.936], [9.785, 8.178, 15.152], [8.492, 4.683, 19.798], [6.867, 2.33, 22.938], [4.181, 2.058, 18.344], [1.62, 3.624, 23.31], [3.367, 0.855, 21.548], [1.538, 7.6, 18.999], [10.365, 8.83, 21.352], [3.367, 2.329, 22.936], [5.182, 0.46, 17.874], [6.894, 8.404, 19.21], [6.784, 6.957, 17.835], [6.04, 3.237, 15.699], [8.617, 1.185, 23.362], [3.367, 6.106, 21.55], [6.868, 6.105, 21.55], [8.616, 8.874, 23.31], [8.617, 4.993, 21.837], [10.188, 0.135, 17.677], [10.368, 6.108, 21.546], [1.616, 1.183, 23.36], [10.24, 3.927, 19.116], [5.993, 5.313, 14.646], [1.648, 1.929, 16.337], [1.722, 5.913, 17.781], [3.367, 7.579, 22.937], [5.117, 1.183, 23.362], [1.734, 10.013, 19.731], [3.69, 9.632, 17.426], [10.366, 0.856, 21.55], [8.851, 7.534, 19.375], [7.977, 6.496, 14.203], [5.118, 6.433, 23.362], [5.15, 5.962, 18.141], [6.866, 8.829, 21.354], [10.366, 3.58, 21.356], [3.393, 4.695, 17.755], [3.333, 8.64, 19.215], [8.239, 0.789, 17.773], [6.868, 7.578, 22.937], [3.547, 7.136, 17.495], [8.858, 2.678, 18.31], [5.113, 3.624, 23.311], [8.614, 3.625, 23.312], [9.113, 1.197, 15.604], [6.867, 0.856, 21.55], [5.075, 9.945, 19.667], [8.619, 6.433, 23.362], [5.117, -0.257, 21.837], [5.158, 4.559, 19.707], [0.804, 4.009, 17.192], [3.367, 3.579, 21.352], [3.232, 3.418, 19.276], [6.99, 3.456, 19.208], [1.616, -0.256, 21.835], [6.724, 1.535, 19.003], [5.117, 4.994, 21.838], [5.116, 8.873, 23.31], [8.616, -0.256, 21.837], [6.867, 3.578, 21.354], [1.606, 4.845, 19.699], [10.486, 9.201, 19.177], [1.615, 8.874, 23.308], [1.221, 9.143, 16.12], [8.646, -0.368, 19.636], [3.367, 8.828, 21.353], [10.367, 2.329, 22.938], [3.053, 8.237, 15.839], [1.616, 4.994, 21.838], [1.616, 6.433, 23.362], [6.906, 9.704, 17.687], [6.307, 4.241, 17.427], [1.172, 6.897, 16.12], [7.621, 9.9, 13.44], [7.532, 3.034, 14.459], [4.765, 9.012, 12.375], [1.327, 2.745, 17.356], [5.009, 7.381, 19.592], [0.235, 7.978, 16.162], [10.076, 5.79, 18.177], [6.38, 1.448, 16.464], [0.499, 0.466, 15.801], [3.546, 5.041, 12.068], [3.428, 6.648, 14.74], [5.115, 9.304, 13.684], [8.475, 8.895, 13.095], [4.094, 5.073, 13.916], [1.434, 2.437, 18.723], [6.41, 9.614, 13.986], [9.494, 6.997, 18.304], [6.758, 6.088, 13.815], [4.202, 9.319, 14.677]]}, "run_times": ["melt and quench of 2 cells with the learned potential PET-MAD, 64 runs (165 atoms): 3,891 to 7,274 s each on 4 vCPUs (AMD EPYC).", "r²SCAN relaxation, 127 runs (165 atoms): 132 to 909 s each on 16 vCPUs (AMD EPYC, Intel Xeon).", "HSE06 single point, 4 runs (165 atoms): 714 to 772 s each on 16 vCPUs (Intel Xeon)."]}